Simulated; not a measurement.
{"formula": "VMoO5", "space_group": "Cm", "property": "Bader charges", "method": {"name": "r²SCAN+U+rVV10 (U = 1 eV on V and 2.7 eV on Mo), with Bader's analysis of the density", "program": "our DFT code", "known_error": "In our tests on over 100 crystals, our DFT code's and VASP's mean charges of an element differed by 0.01 e in the median, and by about 0.3 e at most, in perchlorates, where our DFT code's match a calculation with all the electrons."}, "notes": ["Sites are numbered by element in the order of the structure's list, and are given only where an element's atoms differ by 0.05 e or more.", "A Bader charge is not an oxidation state: in a salt it's usually smaller, and in an alloy it also counts how the atoms share the space.", "Our own script averages the atoms' charges, and gives any maximum of the density on a bond between two like atoms of a non-metal or metalloid to those atoms.", "The remaining notes are on the crystal's structure and ground state.", "r²SCAN+U+rVV10 can choose the wrong magnetic order, or give one to a crystal that really has none.", "A U can give moments to a compound with one d electron that really has none, as it does the metal SrVO₃, and VO₂, whose ions really pair."], "caution": "The crystal's structure or ground state is in some doubt; see the notes after the results.", "values": {"mean_charges_e": {"V": 2.29, "Mo": 2.72, "O": -1.0}, "charges_of_unlike_sites_e": {"O1": -0.81, "O2": -1.0, "O3": -0.9, "O4": -1.14, "O5": -1.15}, "mean_basin_volumes_Å3": {"V": 7.0, "Mo": 9.8, "O": 14.3}}, "structure": {"cell": {"a": 11.805, "b": 3.73, "c": 4.093, "beta": 89.12}, "sites": [["V", "2a", 0, 0, 0], ["Mo", "2a", 0.2999, 0, 0.7916], ["O", "2a", -0.0022, 0, 0.3886], ["O", "2a", 0.1445, 0, 0.897], ["O", "2a", 0.2958, 0, 0.3782], ["O", "2a", 0.4657, 0, 0.9024], ["O", "2a", 0.8312, 0, 0.8999]], "relaxed_in": "r²SCAN+U+rVV10 (U = 1 eV on V and 2.7 eV on Mo)", "starting_structure": "a calculated one from the Materials Project"}, "ground_state": {"method": "r²SCAN+U+rVV10", "program": "our DFT code", "energy_above_hull_meV_per_atom": 42, "magnetic_order": "ferromagnetic", "kind_of_order_is_decided_in_this_method": false}, "notes_on_the_results": {"notes": ["The basins leave out 2% of the cell, where the density is under 0.001 electrons per bohr³.", "The remaining notes are on the crystal's structure and ground state.", "The crystal's strongest bonds, judged by their lengths, formed layers before its relaxation, and now form a three-dimensional network.", "The crystal lies 42 meV per atom above another structure of this formula, one from our own calculations in space group P4/n.", "Another structure of this formula, one from the Materials Project in space group P4/n, lies 21 meV per atom below the crystal.", "The magnetic order is undecided, since the lowest states are too close to rank with confidence.", "The gap depends on the order: in r²SCAN+U+rVV10 and on the same k-points, another state, with opposed spins and no net moment, has a gap that is 0.09 eV wider.", "The gap in r²SCAN+U+rVV10 may be too narrow, but a U on Mo or W can also open a gap in a crystal that is really a metal."]}, "run_times": {"this_property": ["Our DFT code, r²SCAN+U+rVV10 single point with Bader charges (7 atoms, 576 k-points, spin-polarised): 35 s on 16 vCPUs (AMD EPYC)."]}}